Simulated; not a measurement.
{"formula": "ZnScF5", "space_group": "C2/c", "property": "orbital make-up of the electronic states", "method": {"name": "r²SCAN, with Löwdin's projections of the states", "program": "our DFT code", "known_error": "In our tests on 61 crystals, our DFT code and VASP agreed within 0.05 eV on a centre and 1 point on a share nine times in ten, but another choice of orbitals often changes a share by 10 to 60% of itself, and typically moves a centre by 0.1 eV, or by 0.3 for an early metal's d and 0.7 for a metal's p."}, "notes": ["Our DFT code projects the states on free atoms' orbitals, made orthogonal by Löwdin's method, and our own script averages over energy, so counts and shares are approximate.", "A shell's centre is the mean energy of the middle 80% of its filled states, over all its element's atoms, and its marks are the means around their 10% and 90% points. Its count includes its share of the bonds, so a formally empty shell has one too.", "What a shell has below the lowest energy that is counted, as in the 2s bands of N, O and F, is left out, so its count can be short.", "In our tests against measurement (in arXiv:1505.05245 and arXiv:2007.11150), r²SCAN put the d states of Zn and Cd 1.6 to 3.2 eV too high.", "Energies are from the valence-band top, and states are counted down to −12 eV, or −17 for Zn 3d. A shell may have gaps between its marks, so its centre is a mean and needn't be a level. Weight in a distant band can pull a mark far out, and the centre too.", "The shares of the highest filled and the lowest empty state are means over any states that are degenerate with them. Those within 0.3 eV can differ, since a flatter band nearby can outweigh that state.", "The rest of the states lies in shells that aren't named, such as most elements' outer s, or in no orbital, as between the atoms. At the lowest empty state it is so large that the named shells are a poor description. Most metals' empty p shells aren't projected on, so their neighbours' counts and shares take in part of that weight.", "The d shell of Sc is wide enough to take in part of the neighbours' states, so its weight in the filled states can be too high.", "The remaining notes are on the crystal's structure and ground state.", "The gap of a halide in r²SCAN is typically 25 to 35% too narrow, by our tests."], "caution": "The crystal's structure or ground state is in some doubt; see the notes after the results.", "values": {"filled_shells": {"Zn 3d": {"electrons_per_atom": 9.9, "centre_eV": -2.67, "lower_mark_eV": -4.1, "upper_mark_eV": -0.7}, "Sc 3d": {"electrons_per_atom": 1.0, "centre_eV": -2.92, "lower_mark_eV": -4.3, "upper_mark_eV": -1.2}, "F 2p": {"electrons_per_atom": 5.7, "centre_eV": -2.2, "lower_mark_eV": -4.0, "upper_mark_eV": -0.8}}, "shares_within_0.3_eV_of_the_valence_band_top_percent": {"F 2p": 57, "Zn 3d": 40, "Sc 3d": 1, "the rest": 2}, "shares_within_0.3_eV_of_the_conduction_band_bottom_percent": {"Sc 3d": 72, "F 2p": 6, "the rest": 22}, "shares_of_the_highest_filled_state_percent": {"F 2p": 59, "Zn 3d": 39, "the rest": 2}, "shares_of_the_lowest_empty_state_percent": {"Sc 3d": 18, "F 2p": 4, "the rest": 77}}, "structure": {"cell": {"a": 8.631, "b": 6.318, "c": 7.727, "beta": 117.02}, "sites": [["Zn", "4e", 0, 0.5181, 0.25], ["Sc", "4a", 0, 0, 0], ["F", "4e", 0, 0.8875, 0.25], ["F", "8f", 0.0319, 0.3033, 0.4527], ["F", "8f", 0.2448, 0.445, 0.8562]], "relaxed_in": "r²SCAN", "starting_structure": "a calculated one from the Alexandria database"}, "ground_state": {"method": "r²SCAN", "program": "our DFT code", "energy_above_hull_meV_per_atom": 63, "magnetic_order": "none"}, "notes_on_the_results": {"notes": ["The remaining notes are on the crystal's structure and ground state.", "The crystal's relaxation moved far from the starting structure."]}, "run_times": {"this_property": ["Our DFT code, r²SCAN single point with density of states (14 atoms, 6×6×6 k-mesh, 12×12×12 k-mesh for the density of states): 35 s on 16 vCPUs (AMD EPYC)."]}}